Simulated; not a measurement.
{"material": "Pm-3m LaAlO₃(110), distorted by relaxation, on Fm-3m Rh(110)", "what": "A dielectric film's permittivity, and the inverse capacitance of its ideal interface, calculated in r²SCAN+rVV10", "check_against_measurements": "The interface capacitance from this method failed its check against measurements, so it is only an ideal, abrupt interface's and shouldn't be taken for a real device's. On six measured capacitors it did worse than guessing, being about 60 m²/F too low for two of amorphous Al₂O₃, for which sapphire stood in, and from 7 too low to 9 too high for the others. The permittivities were far better than guessing, but also missed the bars that were set beforehand: the static one through a few crystals with soft modes, and the electronic one narrowly.", "cell": {"method": "Both lattices are from r²SCAN+rVV10 in VASP, and the electrode is strained to fit the film. This is the pair's smallest fit, whose faces needn't be those that would grow. The learned potential PET-MAD, with D3's dispersion, relaxed 32 placings and chose the endings and how the two lie. r²SCAN+rVV10 in our DFT code then relaxed the stack to 0.01 eV/Å, within any symmetry that it nearly had, and with the electrode's last 3 Å held where that potential left it. The DFT runs have no spin. It wasn't searched for unstable modes, and nothing tests whether the two would react.", "film": {"bulk_lattice_lengths_A": [3.775, 3.775, 3.775], "atoms": 40, "thickness_between_outer_atoms_A": 20.7, "plane_at_the_interface_before_relaxing": "1 O"}, "electrode": {"bulk_lattice_lengths_A": [3.795, 3.795, 3.795], "atoms": 16, "thickness_between_outer_atoms_A": 9.2, "plane_at_the_interface_before_relaxing": "2 Rh", "strain_in_the_plane": "−0.5% and −0.5%"}, "shortest_distance_across": "2.00 Å, from the electrode's Rh to the film's O"}, "warnings": ["Some of these results are doubtful; see the notes after them."], "definitions": "The permittivity is along the film's normal. For a film of thickness t, 1/C per area is t/(ε ε₀) plus this one interface's inverse capacitance, and a capacitor's other interface adds its own. t counts from where the film would begin if all its atoms had the density of its middle, and each Å by which that plane is moved into the film adds 11.29/ε m²/F. A negative value only means that the film acts thinner than t. The added oxide thickness is the same quantity in Å of SiO₂. The electrode's imperfect screening is included. A small part of that, the Fermi level's rise within its bands, was worked out from its levels outside the program. Here t counts from 1.59 Å above the electrode's highest atom. Our DFT code's own output counts t from the input's dielectric_boundary, midway between the two sides, and lacks that small part, so it prints another value.", "with_relaxed_ions": {"method": "r²SCAN+rVV10, on 7×5 k-points with 0.15 eV of Gaussian smearing. A charged sheet over the film draws in 3×10¹² electrons per cm², and the values come from a straight line through the potential's change in the film. The ions relax in its field, at 0 K, with the film free along its normal and in shear but clamped in its plane. Constant forces cancel those that the first relaxation left.", "program": "Our DFT code (PAW, 500 eV)", "known_error": "The permittivity was a median of 4% from measurements at room temperature, on 39 crystals, but four of the five measured above 30 came out 18 to 110% too high. The inverse capacitance failed its check, and in trials on about 40 stacks a thicker film, a tighter relaxation or an electrode's finer k-mesh moved it by up to 0.8 m²/F, but for one that then fell into another structure.", "errors_from_the_lines_bend_and_any_leak_alone": {"permittivity": 0.2, "inverse_capacitance_m2_per_F": 0.03}, "static_permittivity": 29.7, "inverse_interface_capacitance_m2_per_F": -0.4, "added_oxide_thickness_A": -0.1}, "with_frozen_ions": {"method": "r²SCAN+rVV10, on 7×5 k-points with 0.15 eV of Gaussian smearing. A charged sheet over the film draws in 3×10¹² electrons per cm², and the values come from a straight line through the potential's change in the film. The ions are frozen.", "program": "Our DFT code (PAW, 500 eV)", "known_error": "The permittivity was 5% too high on average, against 36 measured crystals. This inverse capacitance wasn't compared with measurements. A k-mesh twice as fine moved it by up to 0.3 m²/F on ten electrodes. VASP repeated it within 0.5 on five of the six stacks that had a value in both codes.", "errors_from_the_lines_bend_and_any_leak_alone": {"permittivity": 0.005, "inverse_capacitance_m2_per_F": 0.03}, "electronic_permittivity": 4.47, "inverse_interface_capacitance_m2_per_F": 0.3, "added_oxide_thickness_A": 0.1}, "bulk_crystal": {"method": "The dielectric response of the film's bulk crystal in r²SCAN+rVV10, along the film's normal, at 0 K and in a fixed cell", "program": "our DFT code", "known_error": "Against measurements, the electronic value was 5% too high on average (41 crystals). The static one was a median of 5% off (43), but up to 60% too high where a mode is soft, and over three times too high in rutile.", "pressure_at_this_lattice_GPa": 0.5, "static_permittivity": 29.5, "electronic_permittivity": 4.48}, "structure": {"about": "As relaxed above. The first 40 atoms are the film's.", "cell_in_the_plane_A": [[3.775, 0.0], [0.0, 5.338]], "symbols": "O La Al O O O La Al O O O La Al O O O La Al O O O La Al O O O La Al O O O La Al O O O La Al O O Rh Rh Rh Rh Rh Rh Rh Rh Rh Rh Rh Rh Rh Rh Rh Rh", "positions_A": "1.89 1.53 37.89; 0.00 2.51 36.95; 1.89 0.05 36.81; 0.00 5.10 36.98; 1.89 3.82 35.72; 1.89 1.10 35.35; 3.78 5.20 34.19; 1.89 2.57 34.21; 0.00 2.58 34.22; 1.89 1.32 32.77; 1.89 3.98 32.96; 0.00 2.55 31.53; 1.89 5.24 31.53; 0.00 5.22 31.54; 1.89 3.84 30.26; 1.89 1.16 30.13; 0.00 -0.12 28.85; 1.89 2.55 28.86; 0.00 2.55 28.86; 1.89 1.27 27.46; 1.89 3.94 27.57; 0.00 2.55 26.18; 1.89 -0.12 26.18; 0.00 -0.12 26.18; 1.89 3.83 24.91; 1.89 1.16 24.78; 0.00 -0.12 23.51; 1.89 2.56 23.51; 0.00 2.54 23.51; 1.89 1.29 22.07; 1.89 3.97 22.27; 3.78 2.54 20.86; 1.89 5.21 20.82; 0.00 -0.10 20.82; 1.89 3.74 19.68; 1.89 1.08 19.31; 0.00 -0.10 18.04; 1.89 2.63 18.26; 0.00 2.44 18.16; 1.89 4.10 17.19; 0.00 0.21 6.00; 1.89 1.54 7.21; 0.00 0.21 8.58; 1.89 4.22 9.91; 0.00 0.21 11.24; 1.89 4.22 12.61; 0.00 0.23 14.00; 1.89 4.22 15.19; 0.00 2.87 6.00; 1.89 4.21 7.21; 0.00 2.88 8.58; 1.89 1.55 9.95; 0.00 2.89 11.24; 1.89 1.55 12.59; 0.00 2.88 13.97; 1.89 1.55 15.25"}, "notes_on_the_results": {"warnings": ["In the film's middle, bonds have changed by 0.04 Å rms and the spacing by +0.2%. So it is no longer quite the named crystal."]}, "run_times": ["structure search with the learned potential PET-MAD and D3 (56 atoms): 141 s on 16 vCPUs (AMD EPYC).", "r²SCAN+rVV10 relaxation of the stack in our DFT code (56 atoms): 273 s on 16 vCPUs (Intel Xeon).", "r²SCAN+rVV10 gating of the stack with frozen ions in our DFT code (56 atoms): 240 s on 16 vCPUs (AMD EPYC).", "r²SCAN+rVV10 gating of the stack with relaxed ions in our DFT code (56 atoms): 1,112 s on 16 vCPUs (AMD EPYC).", "r²SCAN+rVV10 dielectric response of the bulk crystal in our DFT code (5 atoms): 20 s on 16 vCPUs (AMD EPYC)."]}